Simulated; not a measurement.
{"formula": "Pb4Zr3TiO12", "space_group": "I4mm", "property": "core-level binding energy in X-ray photoemission", "of": {"line": "Zr 3d5/2"}, "method": {"name": "HSE06 without the valence electrons' spin–orbit coupling, with a core electron taken out of one atom in a supercell of 80 atoms, and the valence electrons relaxed (ΔSCF)", "program": "dft", "known_error": "In our tests without moments, this calculation in HSE06 put 15 measured lines of elements past Ti too low by 0.4 to 2.8 eV, so only differences between one element's crystals should be set against measurements."}, "notes": ["The hole leaves the supercell charged. The DFT code adds 0.35 eV for its periodic images, with the electrons' permittivity of 5.5 to 5.8 that it gives in r²SCAN.", "Counted from the valence band's top, an energy tells as much of that top as of the atom's charge, and a spectrum that is counted from the Fermi level would lie higher.", "The sites of Zr are numbered as the structure lists them, and a value without a site is the mean over its atoms.", "The energies are the calculation's own, with no measured line to set their scale. In the supercell, the DFT code's search for a lower state of the electrons was off. Satellites, vibrations and surfaces are left out.", "The remaining notes are on the crystal's structure and ground state.", "The gap in r²SCAN is typically 20 to 30% too narrow, by our tests.", "With spin–orbit coupling a gap in r²SCAN is usually too narrow, so it needn't be nearer the real one than the gap without."], "values": {"binding_energy_from_the_valence_band_top_eV": 178.19, "binding_energy_from_the_valence_band_top_by_site_eV": {"Zr1": 178.09, "Zr2": 178.25}, "counted_from": "the valence band's top"}, "structure": {"cell": {"a": 8.148, "c": 8.56}, "sites": [["Pb", "8c", 0.2385, 0.2385, 0], ["Zr", "2a", 0, 0, 0.2901], ["Zr", "4b", 0, 0.5, 0.2836], ["Ti", "2a", 0, 0, 0.774], ["O", "2a", 0, 0, 0.0598], ["O", "2a", 0, 0, 0.57], ["O", "4b", 0, 0.5, 0.0535], ["O", "8d", 0.2405, 0, 0.8204], ["O", "8d", 0.2511, 0, 0.3276]], "relaxed_in": "r²SCAN", "starting_structure": "an ordered model of a disordered alloy, made by putting other elements into a structure from the Materials Project or the Crystallography Open Database and relaxing it with the learned potential PET-OMat"}, "ground_state": {"method": "r²SCAN", "program": "dft", "energy_above_hull_meV_per_atom": 40, "magnetic_order": "none"}, "notes_on_the_results": {"notes": ["The same calculation in plain r²SCAN gives a mean of 179.81 eV. Part of that difference is the core's own, and alike in all of the element's crystals.", "The remaining notes are on the crystal's structure and ground state.", "Another structure of this formula, one from the Materials Project in space group Pm, lies 9 meV per atom below the crystal."]}, "run_times": {"this_property": ["HSE06 single point (20 atoms, 16 k-points): 27 s on 16 vCPUs (AMD EPYC).", "r²SCAN DFPT permittivity and Born charges with their ground state (20 atoms, 4×4×4 k-mesh, further k-points of its own for the field's response): 21 s on 16 vCPUs (AMD EPYC).", "pydefect, image-charge correction: 2 s on 4 vCPUs (AMD EPYC).", "HSE06 ΔSCF core-level binding energy from a ground state and a spin-polarised core-hole run, 2 runs (80 atoms, 4 k-points): 12 to 24 min each on 32 vCPUs (AMD EPYC).", "r²SCAN single point (20 atoms, 16 k-points): 6 s on 4 vCPUs (AMD EPYC).", "r²SCAN ΔSCF core-level binding energy from a ground state and a spin-polarised core-hole run, 2 runs (80 atoms, 4 k-points): 66 to 69 s each on 16 vCPUs (AMD EPYC).", "Together these used 20 vCPU-hours."]}}